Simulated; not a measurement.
{"formula": "Ca3SbP", "space_group": "R3c", "property": "relaxed structure and formation energy", "method": {"name": "r²SCAN+rVV10", "program": "dft"}, "notes": ["A learned potential took the relaxation's first steps, and DFT finished it. No distortion of lower symmetry was looked for, except any that an order of spins or orbitals brings, so the crystal may be unstable against one.", "The values with spin–orbit coupling rest on a further run, with no atom moved. All the others leave it out.", "The hull is built from a list of measured and predicted phases of these elements, in the same method. Most of those were relaxed by a learned potential and then loosely by DFT, which in a few left the potential's cell as it was.", "The formation energy is relative to fcc Ca, rhombohedral Sb and black P (measured enthalpies usually start from red P or else from white P, which lies higher).", "The gap in r²SCAN+rVV10 is typically 20 to 30% too narrow, by our tests."], "structure": {"cell": {"a": 7.636, "c": 18.436}, "sites": [["Ca", "18b", 0.0178, 0.415, 0], ["Sb", "6a", 0, 0, 0.4725], ["P", "6a", 0, 0, 0.2391]], "relaxed_in": "r²SCAN+rVV10", "before_relaxation": {"source": "a calculated one from the Alexandria database", "space_group": "R3c", "cell": {"a": 7.675, "c": 18.544}, "sites": [["Ca", "18b", 0.0171, 0.4167, 0], ["Sb", "6a", 0, 0, 0.4734], ["P", "6a", 0, 0, 0.2397]]}}, "values": {"formation_energy_eV_per_atom": -1.249, "energy_above_hull_meV_per_atom": 39, "cohesive_energy_eV_per_atom": 3.85, "band_gap_eV": 1.78, "gap_is_direct": true, "least_direct_gap_eV": 1.78, "density_g_per_cm3": 2.92, "volume_Å3_per_atom": 31.03, "magnetic_order": "none", "formation_energy_with_spin_orbit_eV_per_atom": -1.249, "band_gap_with_spin_orbit_eV": 1.73, "least_direct_gap_with_spin_orbit_eV": 1.73, "dimensions_of_bonding": 3, "is_polar": true, "nearest_neighbours_Å": {"Ca–P": 2.77, "Ca–Sb": 3.14}, "neighbours": {"Ca": "2 P at 2.77 and 2.81 Å (149° apart) and 2 Sb at 3.14 and 3.38 Å [CaP₂Sb₂, with angles of 88 to 149°]", "Sb": "6 Ca (3 at 3.14 and 3 at 3.38 Å)", "P": "6 Ca (3 at 2.77 and 3 at 2.81 Å) [PCa₆ octahedron, angles 86 to 99°]"}, "shortest_distances_of_other_pairs_Å": {"Ca–Ca": 3.82}, "lowest_mixture_of_other_formulas": [{"formula": "Ca5Sb2P", "space_group": "Pnma", "share_of_atoms": 0.448, "formation_energy_eV_per_atom": -1.255, "structure_is_by_analogy": true}, {"formula": "Ca4P3", "space_group": "Pbam", "share_of_atoms": 0.336, "formation_energy_eV_per_atom": -1.353, "structure_is_by_analogy": true}, {"formula": "Ca16Sb11", "space_group": "P-42_1m", "share_of_atoms": 0.216, "formation_energy_eV_per_atom": -1.224, "structure_is_from": "Alexandria"}], "energy_above_that_mixture_meV_per_atom": 32}, "notes_on_the_results": {"notes": ["The crystal lies 39 meV per atom above another structure of this formula, one from Alexandria in space group Pnma. That structure has a formation energy of −1.287 eV per atom and 30.3 Å³ per atom, and is listed with 20 atoms in its primitive cell. On its own mesh of k-points, that structure's gap is 1.5 eV in r²SCAN+rVV10.", "No moments survive from a start with parallel spins.", "The band gap is direct, at a point near k = (0.06, 0, 0.02). Here k is in the reciprocal axes of the conventional cell."], "on_the_method": {"known_error": "On compounds with a large volume per atom in our tests, it missed measured formation enthalpies by 0.06 eV per atom and volumes by 1.7% on average. Its competing phases and elements may have used any of our builds. Put on one zero, their energies agreed within 0.13 meV per atom in nine of ten, but about one magnetic run in fifty ended in another state."}}, "run_times": {"relaxation_and_ground_state": ["The learned potential PET-MAD, first guess at the structure, which DFT may not use (10 atoms): 13 s on 4 vCPUs (Intel Xeon).", "r²SCAN+rVV10 single point, 3 runs (10 atoms): from 5 s (3×3×3 k-mesh) to 9 s (5×5×5 k-mesh) on 4 vCPUs (AMD EPYC), summing to 23 s.", "r²SCAN+rVV10 relaxation (10 atoms, 3×3×3 k-mesh, 5 steps): 10 s on 4 vCPUs (AMD EPYC).", "r²SCAN+rVV10 single point with band energies, 5 runs (10 atoms, 3×3×3 k-mesh): from 7 s (bands at 9 k-points) to 14 s (bands at 32 k-points) on 4 vCPUs (AMD EPYC), summing to 52 s.", "r²SCAN+rVV10+SOC single point with band energies (10 atoms, 3×3×3 k-mesh, bands at 11 k-points): 13 s on 16 vCPUs (Intel Xeon).", "Together these used 10 vCPU-minutes."]}}